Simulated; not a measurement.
{"formula": "Ra2In2O5", "space_group": "Ima2", "property": "point defect", "of": {"defect": "V on In's site", "site": ["In", "4b", 0.25, 0.5599, 0.0163]}, "method": {"name": "r²SCAN supercell at one k-point, searched from several starting structures in PBEsol, relaxed in VASP, given its energies by single points in our DFT code, corrected for its size, and set against HSE06's band edges", "program": "VASP 6.6.1 for the supercells' structures, with our DFT code for their energies, our DFT code for the band edges and the permittivity, and pydefect 0.10.1 for the correction", "known_error": "Twenty-nine levels of Ti to Cu, nearly all in tetrahedral semiconductors, were 0.2 eV from measured ones on average, but both in gaps of over 3.5 eV were 0.8 too high; formation energies were 0.5 eV off for Schottky and Frenkel pairs, nearly all in halides, and a like calculation of neutral oxygen vacancies was 0.8 eV off. All those tests but the oxygen vacancies' had VASP's energies for the supercells, and not our DFT code's. The cells weren't relaxed again in our DFT code, which would usually change the energies only slightly. A capture's relaxation and emission peak are more sensitive to that."}, "notes": ["Where V has a partly filled d or f shell, its levels are less sure, since r²SCAN misplaces such a shell.", "Only the nearest neighbours are listed, so longer bonds may be left out.", "The remaining notes are on the crystal's structure and ground state.", "Nearly all the compounds of Ra from which the hull is built are copies of like elements' compounds, so a missing competing phase is likelier than usual.", "The gap of an oxide of Zn, Cd, In or tetravalent Sn in r²SCAN is often half the real one."], "caution": "Some of these results are doubtful; see the notes after them.", "structure": {"cell": {"a": 16.945, "b": 6.203, "c": 6.092}, "sites": [["Ra", "8c", 0.1112, 0.0101, 0], ["In", "4a", 0, 0, 0.4961], ["In", "4b", 0.25, 0.5599, 0.0163], ["O", "4b", 0.25, 0.6521, 0.3433], ["O", "8c", 0.0064, 0.7459, 0.2497], ["O", "8c", 0.1366, 0.0491, 0.4784]], "relaxed_in": "r²SCAN", "starting_structure": "a guess, made by putting other elements into another crystal's structure, with its cell estimated from like compounds, by learned potentials and a fit to DFT's volumes"}, "values": {"host_band_gap_eV": 1.89, "stable_charges": [2, 1, 0], "further_charges_may_be_stable": true, "transition_levels": [{"charges": "+2/+1", "above_valence_band_eV": 1.67, "below_conduction_band_eV": 0.22, "kind": "electron localised at the defect"}, {"charges": "+1/0", "above_valence_band_eV": null, "below_conduction_band_eV": null}], "formation_energy_with_fermi_level_at_valence_band_top_eV": {"+2": -3.38, "+1": -1.71, "0": null}, "formation_energy_with_fermi_level_in_mid_gap_eV": -1.49, "growth_for_these_energies": {"favours_the_defect": "most", "chemical_potentials_from_elements_at_0_K_eV": {"V": -4.26, "In": -0.05}, "in_equilibrium_with": ["the phases into which the crystal would decompose, in its place", "solid Ra₃In₄O₉ (structure by analogy)", "solid Ra₃In₂O₆ (structure by analogy)", "solid RaIn₄ (structure by analogy)", "solid Ra₃V₂O₈ (structure by analogy)"]}, "unpaired_electrons": {"+2": 0, "+1": 1}, "capture_of_a_carrier": {"charge_before": 1, "captures": "hole", "zero_phonon_line_eV": 1.67, "relaxation_energy_eV": 0.88, "mean_phonon_energy_meV": 75, "huang_rhys_factor": 11.7, "classical_barrier_to_nonradiative_capture_eV": 0.18, "emission_peak_if_radiative_eV": 0.79, "emission_width_at_300_K_eV": 0.64}}, "ground_state": {"method": "r²SCAN", "program": "our DFT code", "energy_above_hull_meV_per_atom": 10, "magnetic_order": "none"}, "notes_on_the_results": {"notes": ["Charges from +2 to 0 were calculated, in a supercell of 72 atoms whose images lie 9.5 Å apart. There, at one mean-value k-point, away from Γ, VASP relaxed 15 defect structures with PBEsol, and then, with r²SCAN, the best at each charge that the defect held. A relaxation stops, often at its first step in the second functional, once it is predicted to gain under 4 meV more in the first or 8 meV in the second, and that gain is counted. One that runs out of steps may have up to 50 meV left. The size correction (after Kumagai and Oba) uses a static permittivity of 13.5 to 16.4 by axis. Of two sites it is on the one that is lowest at a charge of +2, by 1.55 eV in PBEsol. Its other charges were started only there, and on another site its levels may differ.", "Aligned by the mean electrostatic potential, HSE06's valence-band top lies 0.56 eV below r²SCAN's, and its conduction-band bottom 0.17 eV above r²SCAN's, whose gap is 1.15 eV with the supercell's settings. These values leave out spin–orbit coupling, which hardly changes the ground state's gap. Unless it is said below, a deep level stays put while those edges move, so its depth changes by that edge's shift.", "The formation energies and levels are from single points in our DFT code with r²SCAN, at the same k-point, on the structures that VASP relaxed: the perfect cell's and the defect's at a charge of +2, and also as the trapped electron distorts it. The elements' energies are our DFT code's too, as the chemical potentials are. The structures, the spins, the orbitals that decide which states count, the band masses and the relaxation that follows a capture are VASP's. So are r²SCAN's own gap and band edges above.", "At the level (+2/+1) the electron is localised on a single V (one with 4 O neighbours). Its energy is taken from the orbital that it fills, in the distorted cell with that orbital empty, since r²SCAN would spread it out, and moves with the conduction-band bottom from r²SCAN to HSE06. The level (+1/0) isn't given: a further electron may well be held like the one before it, but this method can't show how deeply. It isn't known whether the defect can turn negative.", "At a charge of +2, it has 4 O at 1.69 to 1.75 Å, where In had 4 O at 2.06 Å. At a charge of +1 the defect has the localised electron. 78% of its orbital is on one V. The V's 4 bonds to O, of 1.69 to 1.75 Å, lengthen by between 0.05 and 0.09 Å.", "These energies put the crystal 10 meV per atom above its competing phases of other formulas, which is within the functional's error, so it is taken as level with them, which narrows the chemical potentials' range or fixes them.", "At a charge of +1 the defect can capture a hole from the valence-band top, which frees 1.67 eV. The atoms then move, by 2.4 amu^½ Å in mass-weighted distance, and give 0.88 eV to phonons, so the emission peaks at 0.79 eV. Of that relaxation, 0.26 eV is the correction for the cell's size, mostly for the ions' polarisation beyond it. The motion and its forces are only those within the cell. By the forces that set off that motion, the phonons' mean energy is 75 meV, and so the Huang–Rhys factor is 12. That makes the band 0.60 eV wide at half its height in the cold, and 0.64 eV at 300 K. The two states' parabolas cross 0.18 eV up, which is the classical barrier to capture without light. Any error in HSE06's gap passes into these energies. Stiff modes rule the phonons' mean energy, so the Huang–Rhys factor is a lower bound. This isn't the light of a transition within V's own d or f shells, which wasn't calculated. In our tests in GaN, this method's emission peaks were 0.15 to 0.9 eV too low.", "These numbers aren't settled, and are only for information. With the Fermi level at the valence-band top, the formation energy came out at 0.16 eV or less at a charge of 0. A bound isn't a run's energy, but that of the next charge with a weakly bound carrier added.", "O₂ is taken as no richer than at 1000 K and 1 bar, and all else is at 0 K. With the Fermi level less than 1.71 eV above the valence-band top its energy is below zero, so it would form until it had pushed the Fermi level back."]}, "run_times": {"this_property": ["Our DFT code, r²SCAN single point, 4 runs: from 44 s (18 atoms, 32 k-points) to 3.2 min (72 atoms, 1 k-point) on 4 vCPUs (Intel Xeon), summing to 9.3 min.", "Our DFT code, HSE06 single point with band energies (18 atoms, 32 k-points, bands at 1 k-point): 2.8 min on 32 vCPUs (Intel Xeon).", "Our DFT code, r²SCAN single point with band energies, 2 runs (18 atoms, 64 k-points): 84 s (bands at 4 k-points) and 1.7 min (bands at 14 k-points) on 4 vCPUs (Intel Xeon).", "Our DFT code, r²SCAN DFPT Γ-point phonons, permittivity and Born charges with their ground state (18 atoms, 75 k-points, 192-point k-mesh for the field's response in a reduced basis): 44 min on 16 vCPUs (Intel Xeon).", "pydefect, finite-size charge corrections, 14 runs: 2 to 4 s each on 4 vCPUs, summing to 41 s.", "Its runs, timed or not, include those on the perfect crystal, and any on an element, but not those behind its hull of competing phases."]}}